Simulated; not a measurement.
{"formula": "Sc2Ge2O7", "space_group": "Fd-3m", "property": "Bader charges", "method": {"name": "r²SCAN, with Bader's analysis of the density", "program": "our DFT code", "known_error": "In our tests on over 100 crystals, our DFT code's and VASP's mean charges of an element differed by 0.01 e in the median, and by about 0.3 e at most, in perchlorates, where our DFT code's match a calculation with all the electrons."}, "notes": ["A Bader charge is not an oxidation state: in a salt it's usually smaller, and in an alloy it also counts how the atoms share the space.", "Our own script averages the atoms' charges, and gives any maximum of the density on a bond between two like atoms of a non-metal or metalloid to those atoms.", "The remaining notes are on the crystal's structure and ground state.", "The gap in r²SCAN is typically 20 to 30% too narrow, by our tests."], "values": {"mean_charges_e": {"Sc": 2.15, "Ge": 2.58, "O": -1.35}, "mean_basin_volumes_Å3": {"Sc": 8.6, "Ge": 5.9, "O": 11.7}}, "structure": {"origin_choice": 2, "cell": {"a": 9.607}, "sites": [["Sc", "16c", 0, 0, 0], ["Ge", "16d", 0.5, 0.5, 0.5], ["O", "8a", 0.125, 0.125, 0.125], ["O", "48f", 0.4181, 0.125, 0.125]], "relaxed_in": "r²SCAN", "starting_structure": "a calculated one from the Materials Project"}, "ground_state": {"method": "r²SCAN", "program": "our DFT code", "energy_above_hull_meV_per_atom": 0, "magnetic_order": "none"}, "run_times": {"this_property": ["Our DFT code, r²SCAN single point with Bader charges (22 atoms, 6×6×6 k-mesh): 20 s on 4 vCPUs (AMD EPYC)."]}}